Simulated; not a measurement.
{"formula": "PuNI", "space_group": "P4/nmm", "property": "electric field gradients and quadrupole couplings", "method": {"name": "r²SCAN+rVV10", "program": "dft", "known_error": "In our tests on 74 crystals, none a known magnet or with a U, 83 quadrupole couplings lay typically 10% from the measured ones, but small ones can be far off, and in four salts with nearly degenerate d orbitals Fe's Mössbauer splittings were mostly 1.6 to 3 times too large."}, "notes": ["The gradients are for atoms at rest. Vzz is the tensor's principal value of largest size. A coupling is the size of eQVzz/h, for the isotope's tabulated quadrupole moment Q (Stone, IAEA, INDC(NDS)-0833, 2021).", "Spin–orbit coupling is left out, which can move the gradients at and beside Pu and I. In our tests it moved some heavy elements' by next to nothing, and Bi's in Bi₂Se₃ by over half.", "The gradients are those of the magnetic state, whose order, uneven filling of the orbitals or slight distortion can give a site a gradient or an asymmetry that the structure's symmetry forbids. Where it makes a site's atoms differ, the largest is given. An NQR line leaves out the hyperfine field of that order, which would split it.", "The remaining notes are on the crystal's structure and ground state.", "A partly filled 5f shell has several states in r²SCAN, and a calculation can end in one that is up to 0.1 eV per atom above the lowest, with another gap and another ranking of the magnetic orders.", "r²SCAN puts the filled 5f levels of plutonium too high and the empty ones too low, so the real gap may be much wider than r²SCAN's, as it was by 1.5 to 2 eV in our tests of three dioxides.", "The ground state leaves out spin–orbit coupling, which may narrow its gap.", "r²SCAN+rVV10 can choose the wrong magnetic order, or give one to a crystal that really has none."], "caution": "The crystal's structure or ground state is in some doubt; see the notes after the results.", "values": {"sites": {"Pu": {"Vzz_1e21_V_per_m2": null}, "N": {"Vzz_1e21_V_per_m2": -0.65, "asymmetry": 0.54, "isotope": "14N", "quadrupole_coupling_size_MHz": 0.322, "highest_NQR_line_MHz": 0.285}, "I": {"Vzz_1e21_V_per_m2": -1.2, "asymmetry": 0.19, "Vzz_axis": "at 87° to its shortest bond (to Pu)", "isotope": "127I", "quadrupole_coupling_size_MHz": 19.9, "highest_NQR_line_MHz": 5.94}}}, "structure": {"origin_choice": 2, "cell": {"a": 3.951, "c": 9.115}, "sites": [["Pu", "2c", 0.25, 0.25, 0.1203], ["N", "2a", 0.75, 0.25, 0], ["I", "2c", 0.25, 0.25, 0.6718]], "relaxed_in": "r²SCAN+rVV10", "starting_structure": "a calculated one, made by putting other elements into a structure from the Materials Project or the Crystallography Open Database and relaxing it with the learned potential PET-OMat"}, "ground_state": {"method": "r²SCAN+rVV10", "program": "dft", "energy_above_hull_meV_per_atom": null, "magnetic_order": "ferromagnetic", "kind_of_order_is_decided_in_this_method": false}, "notes_on_the_results": {"notes": ["In 10²¹ V/m², Vzz comes out as +42.1 (asymmetry 0.08) at Pu. That isn't given as a value, since the f shell may be partly filled, and this calculation can't be relied on for which of its orbitals are filled.", "By Löwdin's projections, I's p orbital along the axis of Vzz holds 1.72 electrons, and the two across it 1.71 each on average. These counts move charge from anions to cations, so they compare only between sites with like neighbours, and to about 0.03 electron. In our tests an imbalance of under 0.2 electron followed the gradient poorly.", "The remaining notes are on the crystal's structure and ground state.", "The ground state's moments on plutonium are the spins alone, without the orbital moments that spin–orbit coupling brings. The real moments on plutonium, and their order, may be quite different, or they may vanish.", "The magnetic order is undecided, since the lowest states are too close to rank with confidence.", "An order of the f orbitals shifts atoms by up to 0.03 Å, which is averaged out in the structure that is given.", "The f electrons can settle in several states here, and a plain start needn't reach the lowest. So after a first relaxation and search of the magnetic orders, the DFT code searched for it, on coarse settings and with no symmetry imposed. The r²SCAN+rVV10 structure and order were then found again, starting from that search's orbitals, which may have less symmetry than the structure that is given. A lower state may still exist, as in a larger cell. The crystal isn't compared with competing phases, since their orbitals weren't searched in that way. The ground state wasn't run with spin–orbit coupling, since such a run can't be started from chosen orbitals here."]}, "run_times": {"this_property": ["r²SCAN+rVV10 single point with electric field gradients (6 atoms, 2,700 k-points, spin-polarised): 35 min on 16 vCPUs (Intel Xeon).", "r²SCAN+rVV10 single point with electric field gradients (6 atoms, 1,280 k-points, spin-polarised): 65 min on 4 vCPUs (Intel Xeon).", "r²SCAN+rVV10 single point (6 atoms, 648 k-points, spin-polarised): 19 min on 4 vCPUs (Intel Xeon).", "Together these used 15 vCPU-hours."]}}